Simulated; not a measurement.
{"formula": "Mn5Rh6Sn", "space_group": "Immm", "property": "relaxed structure and formation energy", "method": {"name": "r²SCAN", "program": "dft", "known_error": "On magnetic metals in our tests, it missed measured formation enthalpies by 0.08 eV per atom and volumes by 2% on average. Its competing phases and elements may have used any of our builds. Put on one zero, their energies agreed within 0.13 meV per atom in nine of ten, but about one magnetic run in fifty ended in another state."}, "notes": ["A learned potential took the relaxation's first steps, and DFT finished it. No distortion of lower symmetry was looked for, except any that an order of spins or orbitals brings, so the crystal may be unstable against one.", "The values with spin–orbit coupling rest on a further run, with no atom moved and the spins started along c. All the others leave it out.", "The hull is built from a list of measured and predicted phases of these elements, in the same method. Most of those were relaxed by a learned potential and then loosely by DFT, which in a few left the potential's cell as it was.", "In our tests the cohesive energies of 22 transition metals missed by 0.4 eV per atom on average, and a compound carries its elements' errors in proportion.", "The states at the Fermi level are averaged over about 0.1 eV.", "A label such as Mn1 counts that element's sites, in the structure's order.", "The formation energy is relative to antiferromagnetic δ-Mn (lower in r²SCAN than its usual form), fcc Rh and grey Sn.", "Our list of phases has no other structure of this formula, so none was compared.", "r²SCAN puts grey tin, the reference for Sn, about 0.1 eV per atom too far below white tin, the metal (against the real difference in Mehl et al., arXiv:2010.07168). So a metal's formation energy can be about 0.1 eV too high for each Sn atom, as our fit to measured intermetallics also finds, with a wide scatter. That changes its energy above the hull only where elemental Sn is a competing phase.", "r²SCAN can give a metal moments that are too large, or that the real one lacks, and can choose the wrong order.", "r²SCAN's large moments on Mn made several metals' volumes over 5% too large in our tests."], "caution": "Some of these results are doubtful; see the notes after them.", "values": {"formation_energy_eV_per_atom": -0.489, "energy_above_hull_meV_per_atom": 4, "cohesive_energy_eV_per_atom": 4.83, "band_gap_eV": 0.0, "states_at_fermi_level_per_eV_per_atom": 0.43, "unenhanced_sommerfeld_coefficient_mJ_per_K2_per_mol_of_atoms": 1.01, "density_g_per_cm3": 9.67, "volume_Å3_per_atom": 14.47, "magnetic_order": "antiferromagnetic", "kind_of_order_is_decided_in_this_method": true, "net_moment_μB_per_formula_unit": 0.0, "formation_energy_with_spin_orbit_eV_per_atom": -0.485, "band_gap_with_spin_orbit_eV": 0.0, "states_at_fermi_level_with_spin_orbit_per_eV_per_atom": 0.43, "dimensions_of_bonding": 3, "is_polar": false, "nearest_neighbours_Å": {"Mn–Rh": 2.62, "Rh–Sn": 2.68}, "neighbours": {"Mn1": "8 Rh (4 at 2.63 and 4 at 2.66 Å), 4 Mn at 3.06 Å and 2 Sn at 3.11 Å", "Mn2": "8 Rh (2 at 2.62, 4 at 2.66 and 2 at 2.72 Å), 4 Mn (2 at 3.01 and 2 at 3.11 Å) and 2 Sn at 3.08 Å", "Mn3": "8 Rh (4 at 2.64, 2 at 2.65 and 2 at 2.66 Å) and 6 Mn (2 at 3.01, 2 at 3.06 and 2 at 3.11 Å)", "Rh1": "6 Mn (2 at 2.63, 2 at 2.65 and 2 at 2.72 Å), 2 Sn at 2.68 Å and 5 Rh (1 at 3.03 and 4 at 3.05 Å)", "Rh2": "7 Mn (1 at 2.62, 2 at 2.64 and 4 at 2.66 Å), 1 Sn at 2.68 Å and 6 Rh at 3.04 to 3.14 Å", "Sn": "8 Rh at 2.68 Å and 6 Mn (4 at 3.08 and 2 at 3.11 Å)"}, "lowest_mixture_of_other_formulas": [{"formula": "Mn3Rh4Sn", "space_group": "I4/mmm", "share_of_atoms": 0.667, "formation_energy_eV_per_atom": -0.529, "structure_is_from": "our own calculations"}, {"formula": "MnRh", "space_group": "Pm-3m", "share_of_atoms": 0.333, "formation_energy_eV_per_atom": -0.42, "structure_is_from": "the Materials Project"}], "energy_above_that_mixture_meV_per_atom": 4}, "structure": {"cell": {"a": 4.3, "b": 6.225, "c": 12.969}, "sites": [["Mn", "2a", 0, 0, 0], ["Mn", "4i", 0, 0, 0.3304], ["Mn", "4j", 0.5, 0, 0.1679], ["Rh", "4h", 0, 0.2562, 0.5], ["Rh", "8l", 0, 0.2474, 0.1671], ["Sn", "2d", 0.5, 0, 0.5]], "relaxed_in": "r²SCAN", "before_relaxation": {"source": "a calculated one from the Alexandria database", "space_group": "Immm", "cell": {"a": 4.351, "b": 6.14, "c": 13.065}, "sites": [["Mn", "2a", 0, 0, 0], ["Mn", "4i", 0, 0, 0.333], ["Mn", "4j", 0.5, 0, 0.1673], ["Rh", "4h", 0, 0.259, 0.5], ["Rh", "8l", 0, 0.2457, 0.1698], ["Sn", "2d", 0.5, 0, 0.5]]}}, "notes_on_the_results": {"notes": ["In its magnetic order, a distortion shifts atoms by up to 0.02 Å, which is averaged out in the structure that is given."]}, "run_times": {"relaxation_and_ground_state": ["The learned potential PET-OMat, first guess at the structure, which DFT may not use (12 atoms): 12 s on 4 vCPUs (AMD EPYC).", "r²SCAN single point, 7 runs (12 atoms, spin-polarised): from 16 s (48 k-points) to 58 s (243 k-points, light settings) on 4 vCPUs, summing to 4.2 min.", "r²SCAN single point, 26 runs (spin-polarised): from 12 s (12 atoms, 320 k-points, light settings) to 66 s (24 atoms, 216 k-points, light settings) on 16 vCPUs, summing to 14 min.", "r²SCAN relaxation, 4 runs (spin-polarised): from 25 s (12 atoms, 240 k-points, 5 steps) to 49 s (24 atoms, 120 k-points, 5 steps) on 16 vCPUs, summing to 2.5 min.", "r²SCAN single point with band energies (24 atoms, 270 k-points, bands at 147 k-points, spin-polarised): 2.2 min on 16 vCPUs (AMD EPYC).", "r²SCAN single point with density of states (24 atoms, 64 k-points, 512-point k-mesh for the density of states, spin-polarised): 50 s on 16 vCPUs (AMD EPYC).", "r²SCAN+SOC single point with density of states (24 atoms, 64 k-points, 512-point k-mesh for the density of states): 3.7 min on 16 vCPUs (Intel Xeon).", "Together these used 6.4 vCPU-hours."]}}